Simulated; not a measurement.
{"pair": "B–Cd", "atomic_numbers": [5, 48], "series": ["Short-range repulsion between B and another atom", "Short-range repulsion between Cd and another atom"], "about": "The energy of two neutral atoms as they're pushed together, over that of the separate atoms in the same method. It sets how an ion scatters and slows in plasma etching, sputtering and implantation. Each value is that of the lowest electronic state found with the nuclei at rest. A real collision can be too fast to stay in that state, and can eject electrons, and in a solid the neighbours change the last few eV.", "method": "All-electron calculations in PySCF, spin-unrestricted, with scalar relativity (spin-free X2C), Gaussian nuclei, density fitting and no spin–orbit coupling. The basis is Dyall's uncontracted all-electron triple-zeta one, to which we added even-tempered diffuse functions, and d and f functions in its gaps. It has no counterpoise correction. Of the functionals, r²SCAN is the main one, and only ωB97M-V has a term for dispersion.", "search": "At each distance r²SCAN searched the spins and the numbers of filled σ, π, δ and φ orbitals, in the like double-zeta basis, with real orbitals and the symmetry C2v. It moved one electron at a time, tried the neighbouring distances' configurations and orbitals, and tried opposite spins on the two atoms. The other methods ranked up to twelve of its configurations within 2 eV of its lowest, in that basis. Its own lowest few and each of theirs were then run in the triple-zeta basis, where each method gives its lowest. They all start from r²SCAN's orbitals, so they can miss a state that it puts higher or lacks, as where Hartree–Fock would part the two spins further, or slide into another of the same symmetry. No solution's stability was tested, so one may be a saddle point, and too high. For each free atom, up to eight within 2 eV were run in every method. A d-block atom was also run from every high-spin filling of its s and d orbitals, and of their hybrids. Under about 100 eV, Hartree–Fock then made a like search of its own for the pair, and gives the lower of its two results. MP2 and CCSD(T) weren't run on that search's states.", "correlated_methods": "CCSD(T) is unrestricted MP2 in the triple-zeta basis, plus the difference between CCSD(T) and MP2 in the double-zeta one, without its highest empty orbitals. For the pair it's the lowest over the configurations that are lowest in r²SCAN, ωB97M-V or MP2. A run with an amplitude over 0.6 has broken down, and isn't counted, for the pair or for an atom. CCSD(T) also needs the same Hartree–Fock determinant in both bases. So under 100 eV it isn't given where a jump in the difference between their MP2 correlation energies suggests otherwise, as at about 0.2% of points. MP2 and CCSD(T) correlate the outer 35 of the 53 electrons, and are given only at distances where a gap still lies between those and the rest. In MP2 tests of four heavy pairs that freeze shallow shells, that raised the repulsion by up to 4% at 20 to 110 eV, and by up to 16% at a few eV.", "formulas": "ZBL, Kr–C and Molière aren't calculations of this pair. They're the general screened Coulomb formulas that simulators of sputtering and implantation use, with the last two on Firsov's screening length, as in SDTrimSP's manual (Mutzke et al., report IPP 2019-02).", "numerical_checks": "A sample of 89 pairs was searched again, about twice as widely. Atoms with open d shells are the hardest to search, and there is one such atom in 39 of those pairs, and two in 14. Of the sample's 1845 distances, the second search was over 0.05 eV lower at 5 (at worst by 0.08 eV, for Mg–La at 2.2 Å, or 4% of its energy of 2.11 eV), and the first at 4 (at worst by 0.12 eV, for Br–Zr at 2 Å, or 7.1% of its energy of -1.67 eV). At 24 test geometries of 12 pairs, a much finer grid, exact integrals on the same density, and dropping fewer nearly dependent functions each moved r²SCAN's repulsion by at most 0.004 eV, and at most 0.7%.", "lab_check": "This sort of pair hasn't been checked against measurements, which we have only for pairs of noble gases. Pairs of noble gases missed our check against 26 curves of 14 pairs, which were fitted to the scattering of fast beams between 1954 and 1974, and mostly come from one review (Leonas, Sov. Phys. Usp. 15, 266 (1973)). At the middles of those curves, from 0.4 to 78 eV, r²SCAN's closest approach is off by a mean 5.4% (the mark was 5%, the signed mean is +3.7% and the worst 13%), CCSD(T)'s by 5.4% and the ZBL formula's by 9.7%. In its changes between pairs, of a mean 0.61 Å, r²SCAN is off by 21% (the mark was a third), with the right sign in 219 of the 222 over 0.1 Å.", "free_atoms_in_r²SCAN": {"B": {"spin": 1, "highest_filled_level_eV": -4.58}, "Cd": {"spin": 0, "highest_filled_level_eV": -5.84}}, "energies_eV": [{"distance_Å": 0.125, "r²SCAN": 10927.7, "LDA": 10921.5, "PBE0": 10926.0, "ωB97M-V": 10927.8, "Hartree–Fock": 10929.1, "MP2": 10926.8, "CCSD(T)": 10927.3, "ZBL": 11226.5, "Kr–C": 11025.7, "Molière": 10559.8}, {"distance_Å": 0.15, "r²SCAN": 7948.2, "LDA": 7942.0, "PBE0": 7946.7, "ωB97M-V": 7948.4, "Hartree–Fock": 7950.2, "MP2": 7947.2, "CCSD(T)": 7947.8, "ZBL": 8134.6, "Kr–C": 7974.3, "Molière": 7651.2}, {"distance_Å": 0.2, "r²SCAN": 4703.9, "LDA": 4697.1, "PBE0": 4703.7, "ωB97M-V": 4705.2, "Hartree–Fock": 4711.1, "MP2": 4706.0, "CCSD(T)": 4707.0, "ZBL": 4693.6, "Kr–C": 4612.5, "Molière": 4460.1}, {"distance_Å": 0.25, "r²SCAN": 2976.2, "LDA": 2970.6, "PBE0": 2975.9, "ωB97M-V": 2977.2, "Hartree–Fock": 2981.2, "MP2": 2977.2, "CCSD(T)": 2978.1, "ZBL": 2940.1, "Kr–C": 2910.0, "Molière": 2860.5}, {"distance_Å": 0.3, "r²SCAN": 1955.9, "LDA": 1951.4, "PBE0": 1955.8, "ωB97M-V": 1956.7, "Hartree–Fock": 1959.2, "MP2": 1955.9, "CCSD(T)": 1956.6, "ZBL": 1946.1, "Kr–C": 1941.9, "Molière": 1957.4}, {"distance_Å": 0.35, "r²SCAN": 1335.7, "LDA": 1331.6, "PBE0": 1335.7, "ωB97M-V": 1336.3, "Hartree–Fock": 1338.2, "MP2": 1335.4, "CCSD(T)": 1335.9, "ZBL": 1341.7, "Kr–C": 1348.1, "Molière": 1402.3}, {"distance_Å": 0.4, "r²SCAN": 947.8, "LDA": 943.7, "PBE0": 947.6, "ωB97M-V": 948.2, "Hartree–Fock": 949.9, "MP2": 947.3, "CCSD(T)": 947.6, "ZBL": 954.8, "Kr–C": 964.2, "Molière": 1038.5}, {"distance_Å": 0.45, "r²SCAN": 696.5, "LDA": 692.5, "PBE0": 696.3, "ωB97M-V": 696.9, "Hartree–Fock": 698.4, "MP2": 696.1, "CCSD(T)": 696.4, "ZBL": 697.1, "Kr–C": 706.1, "Molière": 788.1}, {"distance_Å": 0.5, "r²SCAN": 525.9, "LDA": 522.5, "PBE0": 526.0, "ωB97M-V": 526.8, "Hartree–Fock": 528.2, "MP2": 526.1, "CCSD(T)": 526.4, "ZBL": 519.9, "Kr–C": 527.2, "Molière": 609.2}, {"distance_Å": 0.6, "r²SCAN": 307.5, "LDA": 304.3, "PBE0": 307.5, "ωB97M-V": 308.0, "Hartree–Fock": 309.8, "MP2": 307.9, "CCSD(T)": 308.3, "ZBL": 304.1, "Kr–C": 308.1, "Molière": 378.6}, {"distance_Å": 0.7, "r²SCAN": 178.6, "LDA": 176.1, "PBE0": 178.5, "ωB97M-V": 178.9, "Hartree–Fock": 180.0, "MP2": 178.6, "CCSD(T)": 179.0, "ZBL": 187.3, "Kr–C": 189.2, "Molière": 243.7}, {"distance_Å": 0.8, "r²SCAN": 106.1, "LDA": 104.1, "PBE0": 106.1, "ωB97M-V": 106.3, "Hartree–Fock": 107.0, "MP2": 106.0, "CCSD(T)": 106.4, "ZBL": 119.9, "Kr–C": 120.7, "Molière": 160.7}, {"distance_Å": 0.9, "r²SCAN": 65.09, "LDA": 63.63, "PBE0": 65.36, "ωB97M-V": 65.45, "Hartree–Fock": 66.13, "MP2": 65.2, "CCSD(T)": 65.62, "ZBL": 79.01, "Kr–C": 79.31, "Molière": 107.8}, {"distance_Å": 1.0, "r²SCAN": 41.28, "LDA": 40.17, "PBE0": 41.64, "ωB97M-V": 41.82, "Hartree–Fock": 42.51, "MP2": 41.46, "CCSD(T)": 41.99, "ZBL": 53.32, "Kr–C": 53.35, "Molière": 73.27}, {"distance_Å": 1.1, "r²SCAN": 26.82, "LDA": 25.95, "PBE0": 27.21, "ωB97M-V": 27.44, "Hartree–Fock": 28.24, "MP2": 27.02, "CCSD(T)": 27.57, "ZBL": 36.71, "Kr–C": 36.55, "Molière": 50.31}, {"distance_Å": 1.2, "r²SCAN": 17.62, "LDA": 16.87, "PBE0": 18.03, "ωB97M-V": 18.31, "Hartree–Fock": 19.19, "MP2": 17.85, "CCSD(T)": 18.42, "ZBL": 25.7, "Kr–C": 25.41, "Molière": 34.84}, {"distance_Å": 1.3, "r²SCAN": 11.56, "LDA": 10.91, "PBE0": 11.99, "ωB97M-V": 12.31, "Hartree–Fock": 13.19, "MP2": 11.84, "CCSD(T)": 12.41, "ZBL": 18.27, "Kr–C": 17.87, "Molière": 24.29}, {"distance_Å": 1.4, "r²SCAN": 7.495, "LDA": 6.878, "PBE0": 7.925, "ωB97M-V": 8.298, "Hartree–Fock": 9.083, "MP2": 7.848, "CCSD(T)": 8.372, "ZBL": 13.16, "Kr–C": 12.68, "Molière": 17.04}, {"distance_Å": 1.5, "r²SCAN": 4.758, "LDA": 4.124, "PBE0": 5.181, "ωB97M-V": 5.501, "Hartree–Fock": 6.242, "MP2": 5.099, "CCSD(T)": 5.487, "ZBL": 9.604, "Kr–C": 9.071, "Molière": 12.02}, {"distance_Å": 1.6, "r²SCAN": 2.937, "LDA": 2.253, "PBE0": 3.324, "ωB97M-V": 3.553, "Hartree–Fock": 4.28, "MP2": 3.174, "CCSD(T)": 3.505, "ZBL": 7.09, "Kr–C": 6.528, "Molière": 8.511}, {"distance_Å": 1.8, "r²SCAN": 0.792, "LDA": 0.168, "PBE0": 1.036, "ωB97M-V": 1.292, "Hartree–Fock": 1.983, "MP2": 1.017, "CCSD(T)": 1.219, "ZBL": 3.988, "Kr–C": 3.432, "Molière": 4.318}, {"distance_Å": 2.0, "r²SCAN": -0.188, "LDA": -0.676, "PBE0": 0.016, "ωB97M-V": 0.278, "Hartree–Fock": 0.687, "MP2": 0.673, "CCSD(T)": 0.329, "ZBL": 2.328, "Kr–C": 1.831, "Molière": 2.218}, {"distance_Å": 2.2, "r²SCAN": -0.538, "LDA": -0.926, "PBE0": -0.373, "ωB97M-V": -0.121, "Hartree–Fock": 0.174, "MP2": 0.341, "CCSD(T)": -0.057, "ZBL": 1.403, "Kr–C": 0.989, "Molière": 1.151}], "closest_approach": {"about": "The turning point of a head-on collision with that energy in the centre-of-mass frame, by interpolating each method's energies.", "values": [{"energy_eV": 1, "distance_Å": {"r²SCAN": 1.772, "LDA": 1.698, "PBE0": 1.805, "ωB97M-V": 1.842, "Hartree–Fock": 1.934, "MP2": 1.806, "CCSD(T)": 1.835, "ZBL": 2.34, "Kr–C": 2.196, "Molière": 2.243}, "formulas'_errors_in_%_of_r²SCAN's_distance": {"ZBL": 32.0, "Kr–C": 23.9, "Molière": 26.6}, "of_the_methods_but_Hartree–Fock": {"spread_in_%_of_r²SCAN's_distance": 8.1, "against_ZBL": "all stop the atoms closer together"}}, {"energy_eV": 3, "distance_Å": {"r²SCAN": 1.596, "LDA": 1.555, "PBE0": 1.621, "ωB97M-V": 1.636, "Hartree–Fock": 1.696, "MP2": 1.611, "CCSD(T)": 1.632, "ZBL": 1.904, "Kr–C": 1.842, "Molière": 1.909}, "formulas'_errors_in_%_of_r²SCAN's_distance": {"ZBL": 19.3, "Kr–C": 15.4, "Molière": 19.6}, "of_the_methods_but_Hartree–Fock": {"spread_in_%_of_r²SCAN's_distance": 5.1, "against_ZBL": "all stop the atoms closer together"}}, {"energy_eV": 10, "distance_Å": {"r²SCAN": 1.334, "LDA": 1.319, "PBE0": 1.344, "ωB97M-V": 1.353, "Hartree–Fock": 1.374, "MP2": 1.341, "CCSD(T)": 1.355, "ZBL": 1.487, "Kr–C": 1.471, "Molière": 1.553}, "formulas'_errors_in_%_of_r²SCAN's_distance": {"ZBL": 11.5, "Kr–C": 10.3, "Molière": 16.4}, "of_the_methods_but_Hartree–Fock": {"spread_in_%_of_r²SCAN's_distance": 2.7, "against_ZBL": "all stop the atoms closer together"}}, {"energy_eV": 30, "distance_Å": {"r²SCAN": 1.074, "LDA": 1.066, "PBE0": 1.077, "ωB97M-V": 1.078, "Hartree–Fock": 1.085, "MP2": 1.075, "CCSD(T)": 1.08, "ZBL": 1.156, "Kr–C": 1.154, "Molière": 1.241}, "formulas'_errors_in_%_of_r²SCAN's_distance": {"ZBL": 7.7, "Kr–C": 7.5, "Molière": 15.6}, "of_the_methods_but_Hartree–Fock": {"spread_in_%_of_r²SCAN's_distance": 1.2, "against_ZBL": "all stop the atoms closer together"}}, {"energy_eV": 100, "distance_Å": {"r²SCAN": 0.812, "LDA": 0.808, "PBE0": 0.812, "ωB97M-V": 0.812, "Hartree–Fock": 0.814, "MP2": 0.812, "CCSD(T)": 0.812, "ZBL": 0.843, "Kr–C": 0.844, "Molière": 0.919}, "formulas'_errors_in_%_of_r²SCAN's_distance": {"ZBL": 3.8, "Kr–C": 4.0, "Molière": 13.2}, "of_the_methods_but_Hartree–Fock": {"spread_in_%_of_r²SCAN's_distance": 0.6, "against_ZBL": "all stop the atoms closer together"}}, {"energy_eV": 300, "distance_Å": {"r²SCAN": 0.605, "LDA": 0.603, "PBE0": 0.605, "ωB97M-V": 0.605, "Hartree–Fock": 0.606, "MP2": 0.605, "CCSD(T)": 0.605, "ZBL": 0.603, "Kr–C": 0.605, "Molière": 0.652}, "formulas'_errors_in_%_of_r²SCAN's_distance": {"ZBL": -0.3, "Kr–C": 0.1, "Molière": 7.8}, "of_the_methods_but_Hartree–Fock": {"spread_in_%_of_r²SCAN's_distance": 0.4, "against_ZBL": "they disagree on the sign"}}, {"energy_eV": 1000, "distance_Å": {"r²SCAN": 0.3918, "LDA": 0.3912, "PBE0": 0.3918, "ωB97M-V": 0.3919, "Hartree–Fock": 0.3921, "MP2": 0.3917, "CCSD(T)": 0.3918, "ZBL": 0.393, "Kr–C": 0.3944, "Molière": 0.4066}, "formulas'_errors_in_%_of_r²SCAN's_distance": {"ZBL": 0.3, "Kr–C": 0.7, "Molière": 3.8}, "of_the_methods_but_Hartree–Fock": {"spread_in_%_of_r²SCAN's_distance": 0.2, "against_ZBL": "all stop the atoms closer together"}}, {"energy_eV": 3000, "distance_Å": {"r²SCAN": 0.2491, "LDA": 0.2489, "PBE0": 0.2491, "ωB97M-V": 0.2491, "Hartree–Fock": 0.2493, "MP2": 0.2491, "CCSD(T)": 0.2492, "ZBL": 0.2477, "Kr–C": 0.2465, "Molière": 0.2442}, "formulas'_errors_in_%_of_r²SCAN's_distance": {"ZBL": -0.6, "Kr–C": -1.1, "Molière": -2.0}, "of_the_methods_but_Hartree–Fock": {"spread_in_%_of_r²SCAN's_distance": 0.1, "against_ZBL": "all stop the atoms farther apart"}}]}, "momentum_transfer_cross_section": {"about": "The classical scattering integral of 1 − cos θ over the impact area, at that energy in the centre-of-mass frame, by our own quadrature. A calculated curve counts only where it's positive, so the pair's attraction is left out. The nuclear stopping is the energy that the moving atom loses to one at rest, integrated over the impact area, and so is that area times half its loss in a head-on collision. It's for the elements' mean masses, and leaves out electronic stopping.", "values": [{"energy_eV": 100, "area_Å²": {"r²SCAN": 2.48, "LDA": 2.46, "PBE0": 2.48, "ωB97M-V": 2.48, "Hartree–Fock": 2.49, "MP2": 2.47, "CCSD(T)": 2.48, "ZBL": 2.73, "Kr–C": 2.74, "Molière": 3.24}, "formulas'_errors_in_%_of_r²SCAN's_area": {"ZBL": 10.4, "Kr–C": 10.7, "Molière": 30.7}, "nuclear_stopping": {"B on Cd": {"energy_in_the_laboratory_eV": 110, "eV_Å²": {"r²SCAN": 43.5, "ZBL": 48.0}}, "Cd on B": {"energy_in_the_laboratory_eV": 1140, "eV_Å²": {"r²SCAN": 452.0, "ZBL": 499.0}}}}, {"energy_eV": 300, "area_Å²": {"r²SCAN": 1.42, "LDA": 1.41, "PBE0": 1.42, "ωB97M-V": 1.42, "Hartree–Fock": 1.42, "MP2": 1.42, "CCSD(T)": 1.42, "ZBL": 1.46, "Kr–C": 1.47, "Molière": 1.73}, "formulas'_errors_in_%_of_r²SCAN's_area": {"ZBL": 2.5, "Kr–C": 3.3, "Molière": 21.9}, "nuclear_stopping": {"B on Cd": {"energy_in_the_laboratory_eV": 329, "eV_Å²": {"r²SCAN": 74.8, "ZBL": 76.7}}, "Cd on B": {"energy_in_the_laboratory_eV": 3420, "eV_Å²": {"r²SCAN": 778.0, "ZBL": 797.0}}}}, {"energy_eV": 1000, "area_Å²": {"r²SCAN": 0.658, "LDA": 0.656, "PBE0": 0.658, "ωB97M-V": 0.659, "Hartree–Fock": 0.66, "MP2": 0.658, "CCSD(T)": 0.658, "ZBL": 0.654, "Kr–C": 0.661, "Molière": 0.735}, "formulas'_errors_in_%_of_r²SCAN's_area": {"ZBL": -0.6, "Kr–C": 0.3, "Molière": 11.7}, "nuclear_stopping": {"B on Cd": {"energy_in_the_laboratory_eV": 1096, "eV_Å²": {"r²SCAN": 116.0, "ZBL": 115.0}}, "Cd on B": {"energy_in_the_laboratory_eV": 11399, "eV_Å²": {"r²SCAN": 1200.0, "ZBL": 1190.0}}}}, {"energy_eV": 3000, "area_Å²": {"r²SCAN": 0.281, "LDA": 0.28, "PBE0": 0.281, "ωB97M-V": 0.281, "Hartree–Fock": 0.281, "MP2": 0.281, "CCSD(T)": 0.281, "ZBL": 0.279, "Kr–C": 0.279, "Molière": 0.286}, "formulas'_errors_in_%_of_r²SCAN's_area": {"ZBL": -0.6, "Kr–C": -0.6, "Molière": 1.8}, "nuclear_stopping": {"B on Cd": {"energy_in_the_laboratory_eV": 3288, "eV_Å²": {"r²SCAN": 148.0, "ZBL": 147.0}}, "Cd on B": {"energy_in_the_laboratory_eV": 34197, "eV_Å²": {"r²SCAN": 1540.0, "ZBL": 1530.0}}}}]}, "electronic_states": {"about": "In r²SCAN. The screening is the energy as a share of the bare nuclei's repulsion. The spin is the excess of electrons with one spin over those with the other, or 2S. Where S² is well over S(S + 1), the determinant mixes several spin states, and its spin needn't be the true ground state's. Other methods' spins are given where their lowest configuration's differs. A dipole is positive if the second atom's end is. The next configuration's energy is over the lowest's, and is given only where one that was run lies within 1 eV. It has to differ in its numbers of σ, π, δ or φ electrons, or of doubly filled orbitals.", "values": [{"distance_Å": 0.125, "screening": 0.395, "electrons": "22 σ, 23 π, 8 δ", "spin": 1, "S²": 0.76, "highest_filled_level_eV": -6.2, "dipole_D": -0.34, "starts_tried": 5}, {"distance_Å": 0.15, "screening": 0.345, "electrons": "22 σ, 23 π, 8 δ", "spin": 1, "S²": 0.76, "highest_filled_level_eV": -6.16, "dipole_D": -0.37, "starts_tried": 6}, {"distance_Å": 0.2, "screening": 0.272, "electrons": "23 σ, 22 π, 8 δ", "spin": 3, "S²": 3.75, "highest_filled_level_eV": -5.26, "dipole_D": -0.42, "starts_tried": 11}, {"distance_Å": 0.25, "screening": 0.215, "electrons": "23 σ, 22 π, 8 δ", "spin": 3, "S²": 3.75, "highest_filled_level_eV": -5.45, "dipole_D": -0.09, "starts_tried": 11}, {"distance_Å": 0.3, "screening": 0.17, "electrons": "23 σ, 22 π, 8 δ", "spin": 3, "S²": 3.75, "highest_filled_level_eV": -5.05, "dipole_D": -0.2, "next_configuration_eV": 0.77, "starts_tried": 11}, {"distance_Å": 0.35, "screening": 0.135, "electrons": "23 σ, 22 π, 8 δ", "spin": 3, "S²": 3.75, "highest_filled_level_eV": -4.59, "dipole_D": -0.46, "spin_in_other_methods": {"LDA": 1, "PBE0": 1, "ωB97M-V": 1, "CCSD(T)": 1}, "next_configuration_eV": 0.13, "starts_tried": 10}, {"distance_Å": 0.4, "screening": 0.11, "electrons": "22 σ, 23 π, 8 δ", "spin": 1, "S²": 0.76, "highest_filled_level_eV": -4.75, "dipole_D": 0.06, "next_configuration_eV": 0.38, "starts_tried": 9}, {"distance_Å": 0.45, "screening": 0.0907, "electrons": "22 σ, 23 π, 8 δ", "spin": 1, "S²": 0.76, "highest_filled_level_eV": -4.84, "dipole_D": -0.22, "next_configuration_eV": 0.5, "starts_tried": 10}, {"distance_Å": 0.5, "screening": 0.0761, "electrons": "23 σ, 22 π, 8 δ", "spin": 3, "S²": 3.75, "highest_filled_level_eV": -4.07, "dipole_D": -2.41, "spin_in_other_methods": {"LDA": 1, "ωB97M-V": 1, "MP2": 1, "CCSD(T)": 1}, "next_configuration_eV": 0.46, "starts_tried": 12}, {"distance_Å": 0.6, "screening": 0.0534, "electrons": "24 σ, 21 π, 8 δ", "spin": 1, "S²": 0.76, "highest_filled_level_eV": -4.84, "dipole_D": -2.47, "spin_in_other_methods": {"Hartree–Fock": 3}, "next_configuration_eV": 0.25, "starts_tried": 11}, {"distance_Å": 0.7, "screening": 0.0362, "electrons": "24 σ, 21 π, 8 δ", "spin": 1, "S²": 0.76, "highest_filled_level_eV": -4.71, "dipole_D": -1.8, "spin_in_other_methods": {"Hartree–Fock": 3}, "next_configuration_eV": 0.17, "starts_tried": 10}, {"distance_Å": 0.8, "screening": 0.0245, "electrons": "24 σ, 21 π, 8 δ", "spin": 1, "S²": 0.76, "highest_filled_level_eV": -4.8, "dipole_D": -1.44, "spin_in_other_methods": {"Hartree–Fock": 3}, "next_configuration_eV": 0.02, "starts_tried": 9}, {"distance_Å": 0.9, "screening": 0.017, "electrons": "23 σ, 22 π, 8 δ", "spin": 3, "S²": 3.75, "highest_filled_level_eV": -5.19, "dipole_D": 0.36, "spin_in_other_methods": {"LDA": 1, "PBE0": 1, "ωB97M-V": 1, "MP2": 1, "CCSD(T)": 1}, "next_configuration_eV": 0.14, "starts_tried": 10}, {"distance_Å": 1.0, "screening": 0.0119, "electrons": "23 σ, 22 π, 8 δ", "spin": 3, "S²": 3.75, "highest_filled_level_eV": -5.24, "dipole_D": 0.6, "spin_in_other_methods": {"LDA": 1, "ωB97M-V": 1}, "next_configuration_eV": 0.28, "starts_tried": 11}, {"distance_Å": 1.1, "screening": 0.00854, "electrons": "23 σ, 22 π, 8 δ", "spin": 3, "S²": 3.76, "highest_filled_level_eV": -5.26, "dipole_D": 0.84, "spin_in_other_methods": {"LDA": 1}, "next_configuration_eV": 0.38, "starts_tried": 11}, {"distance_Å": 1.2, "screening": 0.00612, "electrons": "23 σ, 22 π, 8 δ", "spin": 3, "S²": 3.76, "highest_filled_level_eV": -5.24, "dipole_D": 1.09, "next_configuration_eV": 0.42, "starts_tried": 11}, {"distance_Å": 1.3, "screening": 0.00435, "electrons": "23 σ, 22 π, 8 δ", "spin": 3, "S²": 3.77, "highest_filled_level_eV": -5.19, "dipole_D": 1.35, "next_configuration_eV": 0.41, "starts_tried": 12}, {"distance_Å": 1.4, "screening": 0.00304, "electrons": "23 σ, 22 π, 8 δ", "spin": 3, "S²": 3.77, "highest_filled_level_eV": -5.1, "dipole_D": 1.62, "spin_in_other_methods": {"LDA": 1}, "next_configuration_eV": 0.35, "starts_tried": 12}, {"distance_Å": 1.5, "screening": 0.00206, "electrons": "23 σ, 22 π, 8 δ", "spin": 3, "S²": 3.77, "highest_filled_level_eV": -5.0, "dipole_D": 1.89, "spin_in_other_methods": {"LDA": 1, "ωB97M-V": 1, "MP2": 1, "CCSD(T)": 1}, "next_configuration_eV": 0.25, "starts_tried": 13}, {"distance_Å": 1.6, "screening": 0.00136, "electrons": "23 σ, 22 π, 8 δ", "spin": 3, "S²": 3.77, "highest_filled_level_eV": -4.88, "dipole_D": 2.14, "spin_in_other_methods": {"LDA": 1, "PBE0": 1, "ωB97M-V": 1, "MP2": 1, "CCSD(T)": 1}, "next_configuration_eV": 0.11, "starts_tried": 13}, {"distance_Å": 1.8, "screening": 0.000412, "electrons": "24 σ, 21 π, 8 δ", "spin": 1, "S²": 0.82, "highest_filled_level_eV": -4.82, "dipole_D": 1.52, "next_configuration_eV": 0.25, "starts_tried": 12}, {"distance_Å": 2.0, "screening": -0.000109, "electrons": "24 σ, 21 π, 8 δ", "spin": 1, "S²": 0.86, "highest_filled_level_eV": -4.63, "dipole_D": 1.62, "next_configuration_eV": 0.65, "starts_tried": 12}, {"distance_Å": 2.2, "screening": -0.000342, "electrons": "24 σ, 21 π, 8 δ", "spin": 1, "S²": 0.84, "highest_filled_level_eV": -4.47, "dipole_D": 1.72, "next_configuration_eV": 0.88, "starts_tried": 12}]}, "convergence_with_the_basis": [{"distance_Å": 0.25, "r²SCAN_eV": {"double_zeta": 2982.1, "triple_zeta": 2976.2, "quadruple_zeta": 2975.1}, "triple_over_quadruple_in_%": 0.0}, {"distance_Å": 0.6, "r²SCAN_eV": {"double_zeta": 310.6, "triple_zeta": 307.5, "quadruple_zeta": 307.1}, "triple_over_quadruple_in_%": 0.2}, {"distance_Å": 1.1, "r²SCAN_eV": {"double_zeta": 27.6, "triple_zeta": 26.82, "quadruple_zeta": 26.73}, "triple_over_quadruple_in_%": 0.3}, {"distance_Å": 1.6, "r²SCAN_eV": {"double_zeta": 3.098, "triple_zeta": 2.937, "quadruple_zeta": 2.926}, "triple_over_quadruple_in_%": 0.4}], "against_VASP": {"about": "How close VASP's PAW files can come. These are other runs than those above: r²SCAN without spin and with Fermi smearing of 0.3 eV, for the pair and its atoms, so that both codes treat spin and occupations alike. The values are free energies. VASP had its PBE-made files, a cubic box of 11 Å and the stated cutoff. Its error is against PySCF with all electrons, and includes those of its frozen cores, its overlapping spheres, its cutoff and its box, and that of PySCF's basis. The box's reached 3.5% in tests with Cs, at 3 eV. VASP's error is given as a percentage only where the all-electron repulsion is over 3 eV. A null is a run that didn't converge or finish, as VASP's may not where its spheres overlap far.", "values": [{"distance_Å": 0.7, "all_electrons_eV": 178.3, "VASP_eV": {"B and Cd at 400 eV": 153.6, "B_h_GW and Cd_sv_GW at 900 eV": 117.8}, "error_in_%": {"B and Cd at 400 eV": -13.9, "B_h_GW and Cd_sv_GW at 900 eV": -33.9}}, {"distance_Å": 0.8, "all_electrons_eV": 105.8, "VASP_eV": {"B and Cd at 400 eV": 99.7, "B_h_GW and Cd_sv_GW at 900 eV": 79.7}, "error_in_%": {"B and Cd at 400 eV": -5.7, "B_h_GW and Cd_sv_GW at 900 eV": -24.6}}, {"distance_Å": 0.9, "all_electrons_eV": 64.91, "VASP_eV": {"B and Cd at 400 eV": 65.39, "B_h_GW and Cd_sv_GW at 900 eV": 55.7}, "error_in_%": {"B and Cd at 400 eV": 0.7, "B_h_GW and Cd_sv_GW at 900 eV": -14.2}}, {"distance_Å": 1.0, "all_electrons_eV": 41.21, "VASP_eV": {"B and Cd at 400 eV": 43.17, "B_h_GW and Cd_sv_GW at 900 eV": 38.71}, "error_in_%": {"B and Cd at 400 eV": 4.8, "B_h_GW and Cd_sv_GW at 900 eV": -6.1}}, {"distance_Å": 1.1, "all_electrons_eV": 26.83, "VASP_eV": {"B and Cd at 400 eV": 28.61, "B_h_GW and Cd_sv_GW at 900 eV": 26.38}, "error_in_%": {"B and Cd at 400 eV": 6.6, "B_h_GW and Cd_sv_GW at 900 eV": -1.7}}, {"distance_Å": 1.2, "all_electrons_eV": 17.68, "VASP_eV": {"B and Cd at 400 eV": 18.97, "B_h_GW and Cd_sv_GW at 900 eV": 17.67}, "error_in_%": {"B and Cd at 400 eV": 7.3, "B_h_GW and Cd_sv_GW at 900 eV": -0.1}}, {"distance_Å": 1.3, "all_electrons_eV": 11.65, "VASP_eV": {"B and Cd at 400 eV": 12.49, "B_h_GW and Cd_sv_GW at 900 eV": 11.67}, "error_in_%": {"B and Cd at 400 eV": 7.2, "B_h_GW and Cd_sv_GW at 900 eV": 0.2}}, {"distance_Å": 1.4, "all_electrons_eV": 7.561, "VASP_eV": {"B and Cd at 400 eV": 8.085, "B_h_GW and Cd_sv_GW at 900 eV": 7.562}, "error_in_%": {"B and Cd at 400 eV": 6.9, "B_h_GW and Cd_sv_GW at 900 eV": 0.0}}, {"distance_Å": 1.5, "all_electrons_eV": 4.759, "VASP_eV": {"B and Cd at 400 eV": 5.072, "B_h_GW and Cd_sv_GW at 900 eV": 4.751}, "error_in_%": {"B and Cd at 400 eV": 6.6, "B_h_GW and Cd_sv_GW at 900 eV": -0.2}}, {"distance_Å": 1.6, "all_electrons_eV": 2.835, "VASP_eV": {"B and Cd at 400 eV": 3.015, "B_h_GW and Cd_sv_GW at 900 eV": 2.826}}, {"distance_Å": 1.8, "all_electrons_eV": 0.64, "VASP_eV": {"B and Cd at 400 eV": 0.698, "B_h_GW and Cd_sv_GW at 900 eV": 0.637}}]}, "run_times": ["a free atom's levels in PySCF, in r²SCAN and then Hartree–Fock, to choose its frozen core, 2 runs (1 atoms): 2 to 3 s each on 16 vCPUs (AMD EPYC).", "all-electron runs of a free atom in PySCF: a search of its configurations in r²SCAN, and then LDA, PBE0, ωB97M-V, Hartree–Fock, MP2 and CCSD(T), 2 runs (1 atoms): 6 to 64 s each on 16 vCPUs (AMD EPYC).", "all-electron runs of the pair at each distance in PySCF: a search of its configurations in r²SCAN, and then LDA, PBE0, ωB97M-V, Hartree–Fock, MP2 and CCSD(T) (2 atoms): 2,680 s on 32 vCPUs (AMD EPYC).", "a search of the pair's configurations, in all-electron Hartree–Fock in PySCF (2 atoms): 324 s on 16 vCPUs (AMD EPYC).", "all-electron r²SCAN single points without spin in PySCF, of the pair and its atoms (2 atoms): 43 s on 16 vCPUs (AMD EPYC)."]}